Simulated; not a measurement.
{"formula": "TbAs", "space_group": "Fm-3m", "property": "band gap", "method": {"name": "HSE06, without phonons or spin–orbit coupling", "program": "our DFT code", "known_error": "In our tests HSE06 closed several narrow gaps, of up to 0.3 eV, and an optical one of 0.75 eV. A zero can also be false where the real crystal has a lower symmetry."}, "notes": ["The remaining notes are on the crystal's structure and ground state.", "Tb is calculated as trivalent, with its 4f electrons held in the core, so their moment and levels are left out. Its PAW file is pslibrary's, regenerated with an added f projector that was set by agreement with VASP."], "structure": {"cell": {"a": 5.835}, "sites": [["Tb", "4a", 0, 0, 0], ["As", "4b", 0.5, 0.5, 0.5]], "relaxed_in": "r²SCAN", "starting_structure": "a measured one from the Crystallography Open Database"}, "values": {"band_gap_eV": 0.0}, "ground_state": {"method": "r²SCAN", "program": "our DFT code", "energy_above_hull_meV_per_atom": 0, "band_gap_eV": 0.0, "magnetic_order_without_4f_moments": "none"}, "run_times": {"this_property": ["Our DFT code, HSE06 single point with band energies (2 atoms, 7×7×7 k-mesh, bands at 1 k-point): 14 s on 16 vCPUs (AMD EPYC)."]}}